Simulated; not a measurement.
{"formula": "Ba6Os2ON6", "space_group": "R-3", "property": "Raman spectrum", "method": {"name": "harmonic modes at Γ, from force constants by displacements in r²SCAN", "program": "The DFT code, with our own scripts for the modes and their symmetries", "known_error": "In our tests on 8 metals, half of 23 measured Raman lines were met within 2.1%, but three were 13 to 15% off."}, "notes": ["Only a few kinds of bond are examined in naming a mode's motion, so it may also stretch others.", "The lines' areas aren't calculated.", "The magnetic order has less symmetry than the atoms, and the modes are averaged over its domains, so any splitting that it causes is left out.", "Scattering by magnons is left out.", "The k-points can move a metal's low modes far: in our tests a denser mesh raised one by half in one metal, and made a large imaginary one real in another.", "The values leave out spin–orbit coupling.", "The remaining notes are on the crystal's structure and ground state.", "The magnetic orders were compared without spin–orbit coupling, which is strong on Os, and can change which is lowest.", "r²SCAN can give a metal moments that are too large, or that the real one lacks, and can choose the wrong order."], "caution": "Some of these results are doubtful; see the notes after them.", "values": {"lines_allowed_by_symmetry": 14, "strongest_line_cm-1": null, "strongest_line_percent_of_area": null, "strongest_line_efficiency_1e-9_per_cm_per_sr": null, "total_efficiency_1e-9_per_cm_per_sr": null, "lines": [{"frequency_cm-1": 50, "symmetry": "Eg", "kinetic_energy_and_motion": "Ba 93%"}, {"frequency_cm-1": 70, "symmetry": "Eg", "kinetic_energy_and_motion": "Ba 96%"}, {"frequency_cm-1": 72, "symmetry": "Ag", "kinetic_energy_and_motion": "Os 86%; shifts OsN₃ groups"}, {"frequency_cm-1": 85, "symmetry": "Eg", "kinetic_energy_and_motion": "Os 53%, Ba 39%; shifts OsN₃ groups"}, {"frequency_cm-1": 87, "symmetry": "Ag", "kinetic_energy_and_motion": "Ba 97%"}, {"frequency_cm-1": 93, "symmetry": "Ag", "kinetic_energy_and_motion": "Ba 95%"}, {"frequency_cm-1": 133, "symmetry": "Eg", "kinetic_energy_and_motion": "Ba 69%, Os 21%"}, {"frequency_cm-1": 146, "symmetry": "Ag", "kinetic_energy_and_motion": "Ba 98%"}, {"frequency_cm-1": 204, "symmetry": "Ag", "kinetic_energy_and_motion": "N 97%; turns OsN₃ groups"}, {"frequency_cm-1": 208, "symmetry": "Eg", "kinetic_energy_and_motion": "N 97%; turns OsN₃ groups"}, {"frequency_cm-1": 274, "symmetry": "Ag", "kinetic_energy_and_motion": "N 94%; bends OsN₃ groups"}, {"frequency_cm-1": 284, "symmetry": "Eg", "kinetic_energy_and_motion": "N 93%; bends OsN₃ groups"}, {"frequency_cm-1": 675, "symmetry": "Eg", "kinetic_energy_and_motion": "N 91%; stretches Os–N antisymmetrically"}, {"frequency_cm-1": 886, "symmetry": "Ag", "kinetic_energy_and_motion": "N 100%; stretches Os–N symmetrically"}], "optical_modes_by_where_symmetry_allows_them": {"Raman": "7Ag + 7Eg", "infrared": "7Au + 7Eu"}}, "structure": {"cell": {"a": 8.087, "c": 17.32}, "sites": [["Ba", "18f", 0.0146, 0.4317, 0.7482], ["Os", "6c", 0, 0, 0.2492], ["O", "3a", 0, 0, 0], ["N", "18f", 0.0061, 0.2277, 0.2486]], "relaxed_in": "r²SCAN", "starting_structure": "a calculated one from the Materials Project"}, "ground_state": {"method": "r²SCAN", "program": "dft", "energy_above_hull_meV_per_atom": 0, "magnetic_order": "ferromagnetic", "kind_of_order_is_decided_in_this_method": false}, "notes_on_the_results": {"notes": ["In r²SCAN the crystal has no gap, so any laser would be in resonance.", "A separate calculation of its harmonic spectrum, by frozen waves, found no imaginary mode at its own wavevectors.", "The remaining notes are on the crystal's structure and ground state.", "The magnetic order is undecided, since the lowest states are too close to rank with confidence.", "A distortion to a lower symmetry strains the crystal by up to 0.6% and shifts atoms by up to 0.04 Å, which is averaged out in the structure that is given."]}, "run_times": {"this_property": ["r²SCAN finite-difference Γ-point phonons with their ground state (15 atoms, 294 k-points, spin-polarised): 77 min on 16 vCPUs (AMD EPYC)."]}}